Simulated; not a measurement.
{"formula": "Rb2MgNp2Se6", "space_group": "C2/m", "property": "electric field gradients and quadrupole couplings", "method": {"name": "r²SCAN+rVV10", "program": "dft", "known_error": "In our tests on 74 crystals, none a known magnet or with a U, 83 quadrupole couplings lay typically 10% from the measured ones, but small ones can be far off, and in four salts with nearly degenerate d orbitals Fe's Mössbauer splittings were mostly 1.6 to 3 times too large."}, "notes": ["The gradients are for atoms at rest. Vzz is the tensor's principal value of largest size. A coupling is the size of eQVzz/h, for the isotope's tabulated quadrupole moment Q (Stone, IAEA, INDC(NDS)-0833, 2021). A site's number counts its element's sites in the structure's order.", "Spin–orbit coupling is left out, which can move the gradients at and beside Np. In our tests it moved some heavy elements' by next to nothing, and Bi's in Bi₂Se₃ by over half.", "The gradients are those of the magnetic state, whose order, uneven filling of the orbitals or slight distortion can give a site a gradient or an asymmetry that the structure's symmetry forbids. Where it makes a site's atoms differ, the largest is given. An NQR line leaves out the hyperfine field of that order, which would split it.", "The remaining notes are on the crystal's structure and ground state.", "A partly filled 5f shell has several states in r²SCAN, and a calculation can end in one that is up to 0.1 eV per atom above the lowest, with another gap and another ranking of the magnetic orders.", "The ground state's moments on neptunium are the spins alone, without the orbital moments that spin–orbit coupling brings. The real moments on neptunium, and their order, may be quite different, or they may vanish.", "r²SCAN puts the filled 5f levels of neptunium too high and the empty ones too low, so the real gap may be much wider than r²SCAN's.", "With spin–orbit coupling a gap in r²SCAN+rVV10 is usually too narrow, so it needn't be nearer the real one than the gap without.", "r²SCAN+rVV10 can choose the wrong magnetic order, or give one to a crystal that really has none."], "caution": "The crystal's structure or ground state is in some doubt; see the notes after the results.", "values": {"sites": {"Rb": {"Vzz_1e21_V_per_m2": -4.95, "asymmetry": 0.03, "isotope": "87Rb", "quadrupole_coupling_size_MHz": 16.0, "highest_NQR_line_MHz": 7.99}, "Mg": {"Vzz_1e21_V_per_m2": -0.178, "asymmetry": 0.32, "Vzz_axis": "towards a neighbouring Se", "isotope": "25Mg", "quadrupole_coupling_size_MHz": 0.855, "highest_NQR_line_MHz": 0.252}, "Np": {"Vzz_1e21_V_per_m2": null}, "Se1": {"Vzz_1e21_V_per_m2": 2.03, "asymmetry": 0.04}, "Se2": {"Vzz_1e21_V_per_m2": 2.08, "asymmetry": 0.05}}}, "structure": {"cell": {"a": 7.114, "b": 12.292, "c": 8.382, "beta": 106.24}, "sites": [["Rb", "4g", 0, 0.1656, 0], ["Mg", "2c", 0, 0, 0.5], ["Np", "4h", 0, 0.3334, 0.5], ["Se", "4i", 0.267, 0, 0.3099], ["Se", "8j", 0.2293, 0.1656, 0.6913]], "relaxed_in": "r²SCAN+rVV10", "starting_structure": "a calculated one from the Alexandria database"}, "ground_state": {"method": "r²SCAN+rVV10", "program": "dft", "energy_above_hull_meV_per_atom": 18, "magnetic_order": "antiferromagnetic"}, "notes_on_the_results": {"notes": ["In 10²¹ V/m², Vzz comes out as +11.5 (asymmetry 0.00) at Np. That isn't given as a value, since the f shell may be partly filled, and this calculation can't be relied on for which of its orbitals are filled.", "The remaining notes are on the crystal's structure and ground state.", "The ground state's band edges weren't searched for again with spin–orbit coupling, so its gap with that may be too wide."]}, "run_times": {"this_property": ["r²SCAN+rVV10 single point with electric field gradients (22 atoms, 54 k-points, spin-polarised): 3.4 min on 16 vCPUs (AMD EPYC)."]}}